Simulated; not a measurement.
{"material": "Ba on F-terminated diamond(001)", "family": "contacts to diamond", "design": {"semiconductor": "diamond", "face": "(001)", "contact": "Ba", "termination": "F"}, "name": "Ba on F-terminated diamond(001)", "semiconductor": "diamond", "semiconductor_face": "(001)", "contact": "Ba", "contact_structure": "bcc", "contact_space_group": "Im-3m", "spin": "none, so any magnetic order is left out", "terminating_element": "F", "segregated_element": null, "method": "Periodic cells of alternating semiconductor and contact, each with two interfaces and its own orientation of the contact, which takes the strain. The learned potential PET-MAD chose each cell's endings and arrangement. Our DFT code then relaxed all but the semiconductor's middle in r²SCAN (PAW, 480 eV). A barrier joins r²SCAN's Fermi level to the bulk's HSE06 band edges through the electrostatic potential in that middle, with spin–orbit coupling in the valence edge. It and the interface energy are means of the cell's two interfaces. The interface energy is against the bulk semiconductor and the strained contact, whose strain energy is the learned potential's, at the chemical potentials given, which are in the middle of any range that is left free, and against the pure element for any added atoms. That with no reservoir has each cell at the potentials that favour it least, of those that the two crystals allow. A relaxation has settled once its forces are under 0.12 eV/Å and the next step promises under 0.03 eV, or once they are under 0.35 eV/Å and two steps have gained under 0.03 eV.", "check_against_measurements": {"summary": "This method failed its comparison with measurements on such contacts. Against published hole barriers of 38 contacts on bare or terminated diamond, it was 0.62 eV off (root mean square), and 0.31 eV too high on average. The difference between two contacts or terminations was 0.66 eV off, which ties with the 0.67 eV of predicting none. Compounds and interface energies are unchecked. That comparison came before terminated faces were made to keep their order, and a rerun of most of those cases was no better. The calculated gap is 5.30 eV, against a measured 5.47 (as quoted by Baumann and Nemanich, Journal of Applied Physics 83, 2072, 1998). So these values are this method's, and aren't known to be a real contact's.", "properties": {}}, "notes": ["the interface energy includes the added atoms' binding, against their own gas or crystal, so it can be negative", "every interface is clean and at 0 K; the search lets the outer 3 to 4 Å of each crystal mix, which for a reactive metal can take up most or all of the contact, as that may be only 11 Å thick", "the search is short and can miss the lowest arrangement, and the barriers have no image lowering or band bending", "the k-mesh is shifted to leave out the zone's centre, so states at a band's very edge aren't sampled; a negative barrier means that the Fermi level lies in the band, and its size is rough", "VASP supplied the band edges' small steps from the k-mesh to the true extrema, and the spin–orbit shift", "each face has one terminating atom for each of its outer atoms, and the search favoured arrangements that keep that layer on it under the contact"], "caution": "Some of these results are doubtful; see the notes after them.", "electron_barrier_eV": 0.28, "hole_barrier_eV": 5.01, "hse06_band_gap_eV": 5.3, "interface_energy_J_per_m2": -4.07, "interface_energy_with_no_reservoir_J_per_m2": -4.07, "values_are": "means over the cells", "cells_without_a_result": 0, "barrier_standard_error_eV": 0.16, "barrier_standard_error_is": "from the 0.23 eV by which such a contact's cells usually scatter", "chemical_potentials_against_the_elements_eV": {"C": 0.0, "Ba": 0.0}, "cells": [{"contact_face": "(110)", "contact_strains_percent": [5.4, -0.6], "area_angstrom2": 38.0, "formula": "C120Ba10F12", "electron_barrier_eV": 0.28, "hole_barrier_eV": 5.02, "interface_energy_J_per_m2": -4.09, "k_mesh": [6, 4, 1], "largest_force_eV_per_angstrom": 0.303, "relaxation_settled": true, "thickest_mixed_layer_angstrom": 0.0, "contact_atoms": 10, "contact_atoms_over_3.6_angstrom_from_the_semiconductors": 10, "structure_from_the_learned_potential": {"lattice_angstrom": [[5.035, 0.0, 0.0], [0.0, 7.553, 0.0], [-1.213, 1.145, 37.968]], "species": ["Ba", "Ba", "F", "F", "F", "F", "F", "F", "C", "C", "C", "C", "C", "C", "C", "C", "C", "C", "C", "C", "C", "C", "C", "C", "C", "C", "C", "C", "C", "C", "C", "C", "C", "C", "C", "C", "C", "C", "C", "C", "C", "C", "C", "C", "C", "C", "C", "C", "C", "C", "C", "C", "C", "C", "C", "C", "C", "C", "C", "C", "C", "C", "C", "C", "C", "C", "C", "C", "C", "C", "C", "C", "C", "C", "C", "C", "C", "C", "C", "C", "C", "C", "C", "C", "C", "C", "C", "C", "C", "C", "C", "C", "C", "C", "C", "C", "C", "C", "C", "C", "C", "C", "C", "C", "C", "C", "C", "C", "C", "C", "C", "C", "C", "C", "C", "C", "C", "C", "C", "C", "C", "C", "C", "C", "C", "C", "C", "C", "F", "F", "F", "F", "F", "F", "Ba", "Ba", "Ba", "Ba", "Ba", "Ba", "Ba", "Ba"], "cartesian_positions_angstrom": [[5.035, 3.804, -12.578], [2.526, 7.571, -12.334], [1.258, 1.267, -10.119], [3.781, 1.266, -10.12], [1.261, 6.286, -10.123], [1.261, 3.781, -10.114], [3.779, 3.779, -10.109], [3.78, 6.29, -10.12], [3.325, 1.26, -8.794], [1.715, 1.26, -8.793], [1.715, 6.294, -8.795], [3.327, 3.776, -8.794], [1.713, 3.777, -8.795], [3.325, 6.294, -8.794], [3.706, 0.001, -8.025], [1.333, 2.518, -8.022], [1.329, -0.0, -8.027], [3.708, 2.516, -8.021], [3.708, 5.037, -8.024], [1.33, 5.036, -8.023], [5.039, 2.514, -7.202], [5.037, 0.0, -7.205], [5.036, 5.037, -7.202], [2.517, 0.0, -7.036], [2.52, 2.519, -7.031], [2.519, 5.038, -7.035], [0.0, 6.296, -6.276], [5.039, 3.776, -6.278], [5.036, 1.257, -6.274], [2.517, 6.296, -6.177], [2.519, 1.258, -6.176], [2.518, 3.779, -6.176], [3.79, 6.293, -5.337], [1.247, 3.778, -5.336], [1.247, 1.26, -5.337], [3.793, 3.777, -5.339], [1.246, 6.295, -5.336], [3.791, 1.259, -5.335], [1.245, 5.037, -4.448], [3.789, 7.552, -4.449], [3.788, 5.034, -4.448], [3.79, 2.518, -4.448], [1.248, 2.519, -4.448], [1.246, 0.001, -4.449], [2.518, 0.0, -3.561], [2.518, 2.518, -3.561], [2.518, 5.036, -3.561], [0.0, 0.0, -3.561], [0.0, 2.518, -3.561], [0.0, 5.036, -3.561], [2.518, 1.259, -2.67], [2.518, 3.777, -2.67], [2.518, 6.294, -2.67], [0.0, 1.259, -2.67], [0.0, 3.777, -2.67], [5.036, 6.294, -2.67], [3.777, 6.294, -1.78], [3.777, 1.259, -1.78], [3.777, 3.777, -1.78], [1.259, 6.294, -1.78], [1.259, 1.259, -1.78], [1.259, 3.777, -1.78], [3.777, 7.553, -0.89], [3.777, 2.518, -0.89], [3.777, 5.036, -0.89], [1.259, 7.553, -0.89], [1.259, 2.518, -0.89], [1.259, 5.036, -0.89], [0.0, 5.036, 0.0], [0.0, 0.0, 0.0], [0.0, 2.518, 0.0], [2.518, 5.036, 0.0], [2.518, 0.0, 0.0], [2.518, 2.518, 0.0], [0.0, 6.294, 0.89], [0.0, 1.259, 0.89], [0.0, 3.777, 0.89], [2.518, 6.294, 0.89], [2.518, 1.259, 0.89], [2.518, 3.777, 0.89], [1.259, 3.777, 1.78], [1.259, 6.294, 1.78], [1.259, 1.259, 1.78], [3.777, 3.777, 1.78], [3.777, 6.294, 1.78], [3.777, 1.259, 1.78], [1.259, 5.036, 2.67], [1.259, 7.553, 2.67], [1.259, 2.518, 2.67], [3.777, 5.036, 2.67], [3.777, 7.553, 2.67], [3.777, 2.518, 2.67], [2.518, 2.518, 3.561], [2.518, 5.036, 3.561], [2.518, 0.0, 3.561], [5.036, 2.518, 3.561], [5.036, 5.036, 3.561], [5.036, 0.0, 3.561], [2.508, 1.259, 4.448], [2.508, 3.776, 4.448], [0.01, 3.778, 4.448], [2.508, 6.294, 4.45], [0.009, 6.294, 4.449], [0.011, 1.26, 4.447], [3.776, 3.776, 5.29], [3.776, 6.295, 5.291], [3.776, 1.259, 5.29], [1.259, 1.259, 5.386], [1.26, 3.776, 5.386], [1.259, 6.294, 5.386], [3.776, 2.518, 6.146], [3.775, 7.554, 6.147], [3.777, 5.035, 6.147], [1.257, 0.0, 6.315], [1.258, 2.518, 6.314], [1.258, 5.035, 6.315], [4.963, 2.52, 7.136], [4.961, 7.554, 7.136], [2.587, 7.553, 7.134], [2.588, 2.52, 7.135], [4.964, 5.036, 7.137], [2.588, 5.037, 7.136], [2.973, 3.778, 7.906], [4.582, 3.778, 7.909], [2.972, 6.297, 7.907], [4.582, 1.26, 7.907], [2.971, 1.26, 7.904], [4.583, 6.295, 7.909], [0.002, 1.261, 9.222], [2.518, 1.263, 9.221], [0.007, 3.772, 9.233], [0.006, 6.304, 9.234], [2.521, 6.302, 9.236], [2.524, 3.772, 9.235], [3.782, 5.033, 11.426], [1.264, 1.255, 11.67], [1.262, 5.036, 14.952], [3.78, 1.257, 15.042], [3.787, 4.97, 18.505], [1.265, 1.181, 18.568], [1.275, 4.962, 22.024], [3.785, 1.18, 22.125]]}, "structure_relaxed_in_r2scan": {"lattice_angstrom": [[5.035, 0.0, 0.0], [0.0, 7.553, 0.0], [-1.25, 1.173, 38.717]], "species": ["Ba", "Ba", "F", "F", "F", "F", "F", "F", "C", "C", "C", "C", "C", "C", "C", "C", "C", "C", "C", "C", "C", "C", "C", "C", "C", "C", "C", "C", "C", "C", "C", "C", "C", "C", "C", "C", "C", "C", "C", "C", "C", "C", "C", "C", "C", "C", "C", "C", "C", "C", "C", "C", "C", "C", "C", "C", "C", "C", "C", "C", "C", "C", "C", "C", "C", "C", "C", "C", "C", "C", "C", "C", "C", "C", "C", "C", "C", "C", "C", "C", "C", "C", "C", "C", "C", "C", "C", "C", "C", "C", "C", "C", "C", "C", "C", "C", "C", "C", "C", "C", "C", "C", "C", "C", "C", "C", "C", "C", "C", "C", "C", "C", "C", "C", "C", "C", "C", "C", "C", "C", "C", "C", "C", "C", "C", "C", "C", "C", "F", "F", "F", "F", "F", "F", "Ba", "Ba", "Ba", "Ba", "Ba", "Ba", "Ba", "Ba"], "cartesian_positions_angstrom": [[5.02, 3.794, -12.86], [2.499, 7.583, -12.706], [1.246, 1.26, -10.103], [3.782, 1.254, -10.098], [1.246, 6.303, -10.102], [1.243, 3.765, -10.109], [3.785, 3.768, -10.11], [3.781, 6.305, -10.097], [3.314, 1.26, -8.799], [1.718, 1.259, -8.805], [1.718, 6.298, -8.804], [3.315, 3.777, -8.813], [1.717, 3.778, -8.814], [3.314, 6.294, -8.798], [3.697, 0.001, -8.015], [1.337, 2.521, -8.027], [1.338, 0.002, -8.017], [3.698, 2.523, -8.023], [3.698, 5.031, -8.021], [1.339, 5.035, -8.025], [5.036, 2.516, -7.212], [5.035, -0.001, -7.209], [5.037, 5.038, -7.212], [2.516, 0.002, -7.029], [2.516, 2.519, -7.035], [2.517, 5.038, -7.033], [0.001, 6.296, -6.281], [5.038, 3.777, -6.284], [5.035, 1.257, -6.282], [2.519, 6.296, -6.174], [2.519, 1.262, -6.174], [2.522, 3.778, -6.179], [3.79, 6.293, -5.337], [1.25, 3.777, -5.34], [1.246, 1.261, -5.338], [3.793, 3.776, -5.337], [1.247, 6.294, -5.337], [3.79, 1.26, -5.336], [1.247, 5.036, -4.45], [3.79, 7.553, -4.451], [3.789, 5.035, -4.449], [3.789, 2.519, -4.448], [1.246, 2.519, -4.449], [1.245, 0.002, -4.451], [2.518, 0.0, -3.561], [2.518, 2.518, -3.561], [2.518, 5.036, -3.561], [0.0, 0.0, -3.561], [0.0, 2.518, -3.561], [0.0, 5.036, -3.561], [2.518, 1.259, -2.67], [2.518, 3.777, -2.67], [2.518, 6.294, -2.67], [0.0, 1.259, -2.67], [0.0, 3.777, -2.67], [5.036, 6.294, -2.67], [3.777, 6.294, -1.78], [3.777, 1.259, -1.78], [3.777, 3.777, -1.78], [1.259, 6.294, -1.78], [1.259, 1.259, -1.78], [1.259, 3.777, -1.78], [3.777, 7.553, -0.89], [3.777, 2.518, -0.89], [3.777, 5.036, -0.89], [1.259, 7.553, -0.89], [1.259, 2.518, -0.89], [1.259, 5.036, -0.89], [0.0, 5.036, 0.0], [0.0, 0.0, 0.0], [0.0, 2.518, 0.0], [2.518, 5.036, 0.0], [2.518, 0.0, 0.0], [2.518, 2.518, 0.0], [0.0, 6.294, 0.89], [0.0, 1.259, 0.89], [0.0, 3.777, 0.89], [2.518, 6.294, 0.89], [2.518, 1.259, 0.89], [2.518, 3.777, 0.89], [1.259, 3.777, 1.78], [1.259, 6.294, 1.78], [1.259, 1.259, 1.78], [3.777, 3.777, 1.78], [3.777, 6.294, 1.78], [3.777, 1.259, 1.78], [1.259, 5.036, 2.67], [1.259, 7.553, 2.67], [1.259, 2.518, 2.67], [3.777, 5.036, 2.67], [3.777, 7.553, 2.67], [3.777, 2.518, 2.67], [2.518, 2.518, 3.561], [2.518, 5.036, 3.561], [2.518, 0.0, 3.561], [5.036, 2.518, 3.561], [5.036, 5.036, 3.561], [5.036, 0.0, 3.561], [2.511, 1.259, 4.449], [2.51, 3.776, 4.449], [0.01, 3.776, 4.449], [2.509, 6.294, 4.449], [0.01, 6.295, 4.449], [0.012, 1.259, 4.449], [3.778, 3.778, 5.29], [3.777, 6.294, 5.29], [3.779, 1.26, 5.288], [1.261, 1.26, 5.391], [1.259, 3.775, 5.391], [1.259, 6.295, 5.392], [3.776, 2.518, 6.143], [3.778, 7.554, 6.142], [3.775, 5.036, 6.144], [1.259, 0.001, 6.321], [1.258, 2.517, 6.322], [1.258, 5.035, 6.315], [4.955, 2.518, 7.133], [4.956, 7.552, 7.132], [2.599, 7.554, 7.13], [2.598, 2.52, 7.132], [4.958, 5.035, 7.123], [2.594, 5.036, 7.125], [2.978, 3.781, 7.912], [4.573, 3.78, 7.911], [2.98, 6.292, 7.91], [4.576, 1.258, 7.916], [2.978, 1.26, 7.914], [4.575, 6.29, 7.911], [0.02, 1.26, 9.211], [2.5, 1.26, 9.21], [0.001, 3.781, 9.215], [0.002, 6.285, 9.216], [2.515, 6.286, 9.213], [2.512, 3.783, 9.214], [3.774, 5.039, 11.762], [1.256, 1.26, 11.911], [1.269, 4.999, 15.29], [3.827, 1.198, 15.339], [3.811, 4.97, 18.912], [1.295, 1.205, 18.917], [1.256, 4.989, 22.433], [3.716, 1.221, 22.49]]}}, {"contact_face": "(100)", "contact_strains_percent": [-0.6, -0.6], "area_angstrom2": 25.4, "formula": "C84Ba6F8", "electron_barrier_eV": 0.29, "hole_barrier_eV": 5.01, "interface_energy_J_per_m2": -4.04, "k_mesh": [6, 6, 1], "largest_force_eV_per_angstrom": 0.133, "relaxation_settled": true, "thickest_mixed_layer_angstrom": 0.0, "contact_atoms": 6, "contact_atoms_over_3.6_angstrom_from_the_semiconductors": 6, "structure_from_the_learned_potential": {"lattice_angstrom": [[5.035, 0.0, 0.0], [0.0, 5.035, 0.0], [0.056, 0.113, 37.197]], "species": ["Ba", "Ba", "F", "F", "F", "F", "C", "C", "C", "C", "C", "C", "C", "C", "C", "C", "C", "C", "C", "C", "C", "C", "C", "C", "C", "C", "C", "C", "C", "C", "C", "C", "C", "C", "C", "C", "C", "C", "C", "C", "C", "C", "C", "C", "C", "C", "C", "C", "C", "C", "C", "C", "C", "C", "C", "C", "C", "C", "C", "C", "C", "C", "C", "C", "C", "C", "C", "C", "C", "C", "C", "C", "C", "C", "C", "C", "C", "C", "C", "C", "C", "C", "C", "C", "C", "C", "C", "C", "C", "C", "F", "F", "F", "F", "Ba", "Ba", "Ba", "Ba"], "cartesian_positions_angstrom": [[2.464, 2.45, -15.133], [4.986, 4.994, -12.293], [3.774, 1.268, -10.112], [1.264, 1.271, -10.124], [3.768, 3.774, -10.115], [1.26, 3.779, -10.12], [0.809, 1.258, -8.799], [0.808, 3.777, -8.794], [4.234, 1.263, -8.791], [4.232, 3.777, -8.793], [3.85, 0.001, -8.024], [1.191, 0.001, -8.024], [1.19, 2.518, -8.028], [3.85, 2.52, -8.023], [2.521, 0.0, -7.202], [2.52, 2.518, -7.205], [5.039, 0.003, -7.036], [5.039, 2.52, -7.036], [2.517, 1.261, -6.276], [2.516, 3.776, -6.277], [5.036, 1.261, -6.178], [5.036, 3.779, -6.178], [3.765, 1.26, -5.338], [1.272, 1.259, -5.336], [1.271, 3.777, -5.338], [3.764, 3.78, -5.338], [1.272, 2.518, -4.449], [3.764, 0.002, -4.448], [1.272, 5.035, -4.449], [3.763, 2.519, -4.45], [2.518, 2.518, -3.561], [2.518, 0.0, -3.561], [0.0, 2.518, -3.561], [0.0, 0.0, -3.561], [2.518, 3.777, -2.67], [2.518, 1.259, -2.67], [0.0, 3.777, -2.67], [0.0, 1.259, -2.67], [3.777, 1.259, -1.78], [3.777, 3.777, -1.78], [1.259, 1.259, -1.78], [1.259, 3.777, -1.78], [3.777, 2.518, -0.89], [3.777, 5.036, -0.89], [1.259, 2.518, -0.89], [1.259, 5.036, -0.89], [0.0, 0.0, 0.0], [0.0, 2.518, 0.0], [2.518, 0.0, 0.0], [2.518, 2.518, 0.0], [0.0, 1.259, 0.89], [0.0, 3.777, 0.89], [2.518, 1.259, 0.89], [2.518, 3.777, 0.89], [1.259, 3.777, 1.78], [1.259, 1.259, 1.78], [3.777, 3.777, 1.78], [3.777, 1.259, 1.78], [1.259, 0.0, 2.67], [1.259, 2.518, 2.67], [3.777, 0.0, 2.67], [3.777, 2.518, 2.67], [2.518, 2.518, 3.561], [2.518, 0.0, 3.561], [5.036, 2.518, 3.561], [5.036, 0.0, 3.561], [2.518, 3.789, 4.448], [0.0, 1.246, 4.449], [-0.0, 3.789, 4.45], [2.517, 1.246, 4.449], [3.776, 1.246, 5.336], [1.26, 3.792, 5.336], [3.776, 3.79, 5.337], [1.259, 1.246, 5.338], [3.774, 2.518, 6.176], [1.257, 2.52, 6.175], [1.26, 0.0, 6.279], [3.777, 0.001, 6.278], [2.516, 2.521, 7.033], [-0.002, 2.52, 7.032], [2.52, 5.036, 7.204], [0.001, 0.003, 7.204], [2.519, 1.333, 8.022], [2.519, 3.707, 8.024], [5.036, 3.708, 8.021], [5.036, 1.334, 8.023], [1.258, 3.326, 8.79], [3.78, 3.326, 8.793], [1.26, 1.716, 8.792], [3.779, 1.716, 8.796], [1.253, 3.785, 10.112], [1.26, 1.263, 10.115], [3.787, 3.783, 10.115], [3.785, 1.263, 10.119], [2.492, 2.559, 12.286], [5.017, 0.032, 15.154], [2.51, 2.544, 17.351], [-0.002, 0.034, 19.882]]}, "structure_relaxed_in_r2scan": {"lattice_angstrom": [[5.035, 0.0, 0.0], [0.0, 5.035, 0.0], [-0.014, 0.043, 37.852]], "species": ["Ba", "Ba", "F", "F", "F", "F", "C", "C", "C", "C", "C", "C", "C", "C", "C", "C", "C", "C", "C", "C", "C", "C", "C", "C", "C", "C", "C", "C", "C", "C", "C", "C", "C", "C", "C", "C", "C", "C", "C", "C", "C", "C", "C", "C", "C", "C", "C", "C", "C", "C", "C", "C", "C", "C", "C", "C", "C", "C", "C", "C", "C", "C", "C", "C", "C", "C", "C", "C", "C", "C", "C", "C", "C", "C", "C", "C", "C", "C", "C", "C", "C", "C", "C", "C", "C", "C", "C", "C", "C", "C", "F", "F", "F", "F", "Ba", "Ba", "Ba", "Ba"], "cartesian_positions_angstrom": [[2.477, 2.515, -15.32], [5.011, 5.018, -12.621], [3.779, 1.258, -10.103], [1.262, 1.26, -10.107], [3.779, 3.783, -10.102], [1.263, 3.777, -10.108], [0.799, 1.26, -8.809], [0.799, 3.778, -8.808], [4.237, 1.26, -8.802], [4.238, 3.778, -8.801], [3.854, 0.002, -8.018], [1.178, 0.001, -8.022], [1.179, 2.519, -8.024], [3.855, 2.519, -8.019], [2.514, -0.001, -7.208], [2.515, 2.518, -7.209], [5.035, -0.0, -7.03], [5.036, 2.518, -7.03], [2.517, 1.259, -6.284], [2.518, 3.776, -6.284], [5.035, 1.259, -6.181], [5.035, 3.777, -6.18], [3.762, 1.259, -5.341], [1.272, 1.259, -5.342], [1.272, 3.776, -5.341], [3.763, 3.776, -5.34], [1.272, 2.517, -4.45], [3.763, 0.0, -4.45], [1.272, 5.035, -4.45], [3.763, 2.517, -4.449], [2.518, 2.518, -3.561], [2.518, 0.0, -3.561], [0.0, 2.518, -3.561], [0.0, 0.0, -3.561], [2.518, 3.777, -2.67], [2.518, 1.259, -2.67], [0.0, 3.777, -2.67], [0.0, 1.259, -2.67], [3.777, 1.259, -1.78], [3.777, 3.777, -1.78], [1.259, 1.259, -1.78], [1.259, 3.777, -1.78], [3.777, 2.518, -0.89], [3.777, 5.036, -0.89], [1.259, 2.518, -0.89], [1.259, 5.036, -0.89], [0.0, 0.0, 0.0], [0.0, 2.518, 0.0], [2.518, 0.0, 0.0], [2.518, 2.518, 0.0], [0.0, 1.259, 0.89], [0.0, 3.777, 0.89], [2.518, 1.259, 0.89], [2.518, 3.777, 0.89], [1.259, 3.777, 1.78], [1.259, 1.259, 1.78], [3.777, 3.777, 1.78], [3.777, 1.259, 1.78], [1.259, 0.0, 2.67], [1.259, 2.518, 2.67], [3.777, 0.0, 2.67], [3.777, 2.518, 2.67], [2.518, 2.518, 3.561], [2.518, 0.0, 3.561], [5.036, 2.518, 3.561], [5.036, 0.0, 3.561], [2.517, 3.79, 4.45], [0.001, 1.246, 4.45], [0.001, 3.79, 4.45], [2.517, 1.246, 4.45], [3.777, 1.244, 5.339], [1.259, 3.79, 5.342], [3.777, 3.79, 5.34], [1.259, 1.245, 5.341], [3.777, 2.517, 6.178], [1.258, 2.517, 6.18], [1.258, -0.0, 6.284], [3.777, -0.0, 6.283], [2.519, 2.517, 7.027], [-0.001, 2.519, 7.03], [2.519, 5.032, 7.207], [-0.001, -0.002, 7.209], [2.517, 1.338, 8.015], [2.517, 3.694, 8.019], [5.036, 3.696, 8.023], [5.036, 1.338, 8.018], [1.259, 3.318, 8.807], [3.776, 3.317, 8.806], [1.26, 1.721, 8.8], [3.776, 1.721, 8.799], [1.258, 3.782, 10.106], [1.262, 1.262, 10.101], [3.779, 3.781, 10.106], [3.774, 1.263, 10.1], [2.519, 2.535, 12.593], [5.041, 0.034, 15.202], [2.519, 2.547, 17.586], [0.047, 0.025, 20.161]]}}], "notes_on_the_results": {"notes": ["at electron barriers under 0.36 eV the Fermi level is inside r²SCAN's own conduction band, whose electrons may hold the barrier up"]}, "run_times": ["structure search with the learned potential PET-MAD, 2 runs (98 to 142 atoms): 697 to 930 s each on 16 vCPUs (AMD EPYC).", "r²SCAN relaxation in our DFT code, 2 runs (98 to 142 atoms): 238 to 269 s each on 16 vCPUs (Intel Xeon).", "r²SCAN single point in our DFT code, 2 runs (98 to 142 atoms): 296 to 390 s each on 16 vCPUs (Intel Xeon)."]}